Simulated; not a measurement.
{"formula": "SrZn5", "space_group": "Cmcm", "property": "electric field gradients and quadrupole couplings", "method": {"name": "r²SCAN", "program": "dft", "known_error": "In our tests on 74 crystals, 83 quadrupole couplings of various elements lay typically 10% from the measured ones, and within 25% four times in five, though small ones can be far off."}, "notes": ["The gradients are for atoms at rest. Vzz is the tensor's principal value of largest size. A coupling is the size of eQVzz/h, for the isotope's tabulated quadrupole moment Q (Stone, IAEA, INDC(NDS)-0833, 2021). A site's number counts its element's sites in the structure's order."], "caution": "Some of these results are doubtful; see the notes after them.", "structure": {"cell": {"a": 10.337, "b": 8.344, "c": 5.203}, "sites": [["Sr", "4c", 0, 0.1761, 0.25], ["Zn", "4c", 0, 0.5751, 0.25], ["Zn", "8e", 0.2893, 0, 0], ["Zn", "8g", 0.1881, 0.7724, 0.25]], "relaxed_in": "r²SCAN", "starting_structure": "a calculated one from the Alexandria database"}, "values": {"sites": {"Sr": {"Vzz_1e21_V_per_m2": 3.04, "asymmetry": 0.22, "isotope": "87Sr", "quadrupole_coupling_size_MHz": 22.4, "highest_NQR_line_MHz": 3.72}, "Zn1": {"Vzz_1e21_V_per_m2": 1.75, "asymmetry": 0.98, "isotope": "67Zn", "quadrupole_coupling_size_MHz": 5.16, "highest_NQR_line_MHz": 1.37}, "Zn2": {"Vzz_1e21_V_per_m2": -1.4, "asymmetry": 0.76, "Vzz_axis": "at 27° to its shortest bond (to Zn)", "isotope": "67Zn", "quadrupole_coupling_size_MHz": 4.14, "highest_NQR_line_MHz": 1.14}, "Zn3": {"Vzz_1e21_V_per_m2": -4.17, "asymmetry": 0.9, "Vzz_axis": "at 32° to its shortest bond (to Zn)", "isotope": "67Zn", "quadrupole_coupling_size_MHz": 12.3, "highest_NQR_line_MHz": 3.31}}}, "ground_state": {"method": "r²SCAN", "program": "dft", "energy_above_hull_meV_per_atom": 0, "magnetic_order": "none"}, "notes_on_the_results": {"notes": ["At Zn2, a coarser mesh of k-points changes the gradient by 5%.", "At Sr, a coarser mesh of k-points may change the gradient by up to a quarter, or by 0.04 × 10²¹ V/m² where it is small.", "Where the asymmetry is near 1, Vzz's sign and axis say little."]}, "run_times": {"this_property": ["r²SCAN single point with electric field gradients (12 atoms, 900 k-points): 23 s on 16 vCPUs (Intel Xeon).", "r²SCAN single point with electric field gradients (12 atoms, 384 k-points): 37 s on 4 vCPUs (Intel Xeon).", "Together these used 8.6 vCPU-minutes."]}}